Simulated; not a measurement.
{"formula": "KCo2PdCl8", "space_group": "P-1", "property": "relaxed structure and formation energy", "method": {"name": "r²SCAN+U+rVV10 (U = 2.3 eV on Co)", "program": "dft", "known_error": "On oxides and halides with a U in our tests, it missed measured formation enthalpies by 0.03 eV per atom and volumes by 2% on average. Its competing phases and elements may have used any of our builds. Put on one zero, their energies agreed within 0.13 meV per atom in nine of ten, but about one magnetic run in fifty ended in another state."}, "notes": ["A learned potential took the relaxation's first steps, and DFT finished it. No distortion of lower symmetry was looked for, except any that an order of spins or orbitals brings, so the crystal may be unstable against one.", "The hull is built from a list of measured and predicted phases of these elements, in the same method. Most of those were relaxed by a learned potential and then loosely by DFT, which in a few left the potential's cell as it was.", "The energies of the metals with a U, and of O₂, F₂ and Cl₂, each have a shift that is fitted to measured formation enthalpies.", "A label such as Cl1 counts that element's sites, in the structure's order.", "Our list of phases has no other structure of this formula, so none was compared.", "r²SCAN+U+rVV10 can choose the wrong magnetic order, or give one to a crystal that really has none."], "caution": "Some of these results are doubtful; see the notes after them.", "structure": {"cell": {"a": 6.041, "b": 6.073, "c": 9.402, "alpha": 72.18, "beta": 74.41, "gamma": 61.88}, "sites": [["K", "1a", 0, 0, 0], ["Co", "2i", 0.2455, 0.2299, 0.2692], ["Pd", "1h", 0.5, 0.5, 0.5], ["Cl", "2i", 0.1342, 0.7883, 0.6669], ["Cl", "2i", 0.2204, 0.5705, 0.3414], ["Cl", "2i", 0.3293, 0.3178, 0.0209], ["Cl", "2i", 0.4221, 0.1512, 0.6526]], "relaxed_in": "r²SCAN+U+rVV10 (U = 2.3 eV on Co)", "before_relaxation": {"source": "a calculated one from the Alexandria database", "space_group": "R-3", "cell": {"a": 6.245, "c": 28.223}, "sites": [["K", "3a", 0, 0, 0], ["Co", "6c", 0, 0, 0.2423], ["Pd", "3b", 0, 0, 0.5], ["Cl", "6c", 0, 0, 0.3195], ["Cl", "18f", 0.0028, 0.3215, 0.4479]]}}, "values": {"formation_energy_eV_per_atom": -1.027, "energy_above_hull_meV_per_atom": 103, "band_gap_eV": 0.4, "gap_is_direct": false, "least_direct_gap_eV": 0.58, "density_g_per_cm3": 3.17, "volume_Å3_per_atom": 23.87, "magnetic_order": "ferrimagnetic", "kind_of_order_is_decided_in_this_method": false, "net_moment_μB_per_formula_unit": 5.0, "dimensions_of_bonding": 3, "is_polar": false, "nearest_neighbours_Å": {"Co–Cl": 2.2, "Pd–Cl": 2.34, "K–Cl": 3.43}, "neighbours": {"K": "12 Cl at 3.43 to 3.73 Å [KCl₁₂ cuboctahedron]", "Co": "4 Cl (1 at 2.20, 1 at 2.26 and 2 at 2.30 Å) [CoCl₄ tetrahedron, angles 105 to 114°]", "Pd": "6 Cl (2 at 2.34, 2 at 2.35 and 2 at 2.57 Å) [PdCl₆ octahedron]", "Cl1, Cl2 and Cl4": "1 Co at 2.26 to 2.30 Å, 1 Pd at 2.34 to 2.57 Å (Co–Cl–Pd 119 to 121°) and 1 K at 3.50 to 3.73 Å", "Cl3": "1 Co at 2.20 Å and 3 K (1 at 3.43, 1 at 3.55 and 1 at 3.62 Å)"}, "lowest_mixture_of_other_formulas": [{"formula": "CoCl2", "space_group": "R-3m", "share_of_atoms": 0.5, "formation_energy_eV_per_atom": -1.06, "structure_is_from": "the Materials Project"}, {"formula": "K2PdCl6", "space_group": "Fm-3m", "share_of_atoms": 0.375, "formation_energy_eV_per_atom": -1.39, "structure_is_from": "the Materials Project"}, {"formula": "PdCl2", "space_group": "P2_1/c", "share_of_atoms": 0.125, "formation_energy_eV_per_atom": -0.637, "structure_is_from": "the Materials Project"}], "energy_above_that_mixture_meV_per_atom": 103}, "notes_on_the_results": {"notes": ["The crystal's relaxation began in space group R-3 with 12 atoms in the primitive cell, and didn't keep that symmetry.", "Through its 4 Cl, Co shares corners with 3 Pd. Through its 6 Cl, Pd shares corners with 6 Co. That count leaves out K.", "The formation energy is relative to bcc K, Co's fitted energy, fcc Pd (ferromagnetic in r²SCAN+rVV10, unlike the real metal; the moments lower that metal by about 10 meV per Pd atom) and Cl₂'s fitted energy.", "The magnetic order is undecided, since an order that lay near or below parallel spins in rougher runs has no final run on this structure.", "Occupations of the d shells' natural orbitals, out of 1 for each spin, with U = 2.3 eV on Co: Co, majority 1.00 × 2, 0.99 × 3 and minority 0.99, 0.98, 0.15, 0.12, 0.10.", "The electrons with a U may settle in several states, and this is the lowest that a search found in this cell.", "The band gap is indirect, from the zone-boundary point k = (0, 0, 0.5) to the zone-boundary point k = (0.5, 0.5, 0.5). Both edges of the gap belong to the minority spin. The least direct gap within one spin lies at a point near k = (0.35, 0.44, 0.51). Here k is in the reciprocal axes of the conventional cell.", "The crystal has moments on Pd, which has no U, and in our tests on such compounds the gap in r²SCAN+U+rVV10 was typically a third of HSE06's."]}, "run_times": {"relaxation_and_ground_state": ["The learned potential PET-OMat, first guess at the structure, which DFT may not use (12 atoms): 8 s on 4 vCPUs (Intel Xeon).", "r²SCAN+U+rVV10 single point, 2 runs (12 atoms): 36 s (108 k-points, light settings) and 1.8 min (32 k-points, spin-polarised) on 4 vCPUs (Intel Xeon).", "r²SCAN+U+rVV10 search for the lowest filling of the orbitals, 3 runs (spin-polarised, light settings): from 79 s (12 atoms, 16 k-points) to 2.3 min (24 atoms, 6 k-points) on 4 vCPUs (Intel Xeon), summing to 5.3 min.", "r²SCAN+U+rVV10 single point, 2 runs (12 atoms, 32 k-points, spin-polarised): 16 to 18 s each on 4 vCPUs (Intel Xeon).", "r²SCAN+U+rVV10 single point, 76 runs: from 6 s (24 atoms, 12 k-points, spin-polarised, light settings) to 4.3 min (24 atoms, 196 k-points, spin-polarised) on 16 vCPUs, summing to 47 min.", "r²SCAN+U+rVV10 relaxation, 9 runs (spin-polarised): from 19 s (12 atoms, 392 k-points, 2 steps) to 5.5 min (24 atoms, 72 k-points, 15 steps) on 16 vCPUs, summing to 18 min.", "r²SCAN+U+rVV10 single point with band energies, 3 runs (12 atoms, 144 k-points, spin-polarised): from 35 s (bands at 60 k-points) to 40 s (bands at 277 k-points) on 16 vCPUs (Intel Xeon), summing to 1.8 min.", "Together these used 18 vCPU-hours."]}}